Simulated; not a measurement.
{"formula": "LuTaO4", "space_group": "P2/c", "property": "surface energy and band edges", "of": {"face": "(1 1 -1)", "termination": "O, with O at 0.11 Å, O at 0.22 Å and TaO at 0.85 Å beneath it as cut"}, "method": {"name": "r²SCAN on a slab, with HSE06 for the band edges that are marked so", "program": "dft", "known_error": "In our tests on ten faces, ionisation energies were on average 0.4 eV off in HSE06 and 0.8 in r²SCAN, and up to 1.1 and 1.7 too low (MgO), and seven faces' affinities 0.3 and 0.4 eV off on average, and up to 0.9 and 1.2; the surface energy is untested."}, "notes": ["The band edges are the crystal's own, and leave out the face's states in the gap.", "The cut breaks 8.8 Lu–O (2.26 to 2.31 Å) and 4.4 Ta–O (1.98 Å) bonds per nm², for the two new faces together.", "The slab is bare and stoichiometric. A learned potential (PET-OMat) chose its cut and starting positions, from which r²SCAN relaxed it, with its middle held. A reconstruction may have been missed.", "The remaining notes are on the crystal's structure and ground state.", "In a wide-gap oxide of Ti, V, Nb, Ta, Mo or W, the gap in r²SCAN is typically 0 to 15% below the measured edge of absorption, by our tests.", "With spin–orbit coupling a gap in r²SCAN is usually too narrow, so it needn't be nearer the real one than the gap without."], "structure": {"cell": {"a": 5.054, "b": 5.428, "c": 5.232, "beta": 96.04}, "sites": [["Lu", "2e", 0, 0.2309, 0.25], ["Ta", "2f", 0.5, 0.6967, 0.25], ["O", "4g", 0.2476, 0.0833, 0.595], ["O", "4g", 0.267, 0.4326, -0.0008]], "relaxed_in": "r²SCAN", "starting_structure": "a calculated one from the Materials Project", "slab": {"atoms": 72, "thickness_A": 18.7, "surface_cell": {"a": 6.88, "b": 7.42, "gamma": 116.5}}}, "values": {"surface_energy_J_per_m2": 1.03, "ionisation_energy_eV": 7.71, "electron_affinity_eV": 3.08, "ionisation_energy_hse06_eV": 8.48, "electron_affinity_hse06_eV": 2.69, "gap_at_face_eV": 4.28, "filled_surface_states_above_valence_top_eV": 0.35, "tensile_surface_stress_averaged_over_directions_N_per_m": 2.9, "outer_atoms_move_out_from_slab_middle_A": {"O": 0.12}}, "ground_state": {"method": "r²SCAN", "program": "dft", "energy_above_hull_meV_per_atom": 0, "magnetic_order": "none"}, "notes_on_the_results": {"notes": ["The values leave out spin–orbit coupling, which takes the crystal's gap from 4.64 to 4.53 eV, and can move both band edges."]}, "run_times": {"this_property": ["The learned potential PET-OMat, screening and relaxations of candidate slabs, 3 runs (at most 128 atoms): from 54 s (1 face) to 5.0 min (12 faces) on 16 vCPUs, summing to 7.5 min.", "r²SCAN relaxation in a fixed cell, 6 runs (cell with vacuum): from 33 s (36 atoms, 16 k-points, 4 steps) to 3.4 min (48 atoms, 9 k-points, 10 steps) on 16 vCPUs (AMD EPYC), summing to 12 min.", "r²SCAN single point, 8 runs: from 5 s (12 atoms, 80 k-points) to 30 s (36 atoms, 16 k-points, cell with vacuum) on 4 vCPUs (AMD EPYC), summing to 1.9 min.", "r²SCAN single point, 4 runs (cell with vacuum): from 16 s (48 atoms, 9 k-points) to 47 s (60 atoms, 12 k-points) on 16 vCPUs, summing to 2.1 min.", "r²SCAN single point with band energies, 3 runs (cell with vacuum): from 30 s (36 atoms, 16 k-points, bands at 38 k-points) to 3.5 min (72 atoms, 9 k-points, bands at 20 k-points) on 16 vCPUs (AMD EPYC), summing to 6.4 min.", "r²SCAN single point with band energies, 2 runs (12 atoms, bands at 1 k-point): 4 s (40 k-points) and 4 s (54 k-points) on 4 vCPUs (AMD EPYC).", "HSE06 single point with band energies (12 atoms, 40 k-points, bands at 5 k-points): 42 s on 16 vCPUs (Intel Xeon).", "HSE06 single point, 3 runs (cell with vacuum): from 2.4 min (24 atoms, 9 k-points) to 8.1 min (48 atoms, 4 k-points) on 16 vCPUs (AMD EPYC), summing to 14 min.", "Together these used 11 vCPU-hours.", "These runs were for 3 cuts of its faces together."]}}